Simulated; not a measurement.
{"formula": "Ba2MgTeO6", "space_group": "Fm-3m", "property": "shifts of the vibrations at Γ with pressure", "method": {"name": "harmonic modes at Γ, from force constants by perturbation theory in r²SCAN, in cells with 2% less and more volume, with the shape and atoms relaxed", "program": "The DFT code, with our own scripts for the modes and their slopes", "known_error": "In our tests on 14 insulators without moments, half of 62 measured slopes, all under 10 cm⁻¹ per GPa, were met within 0.4, and nine in ten within 1.1."}, "notes": ["A Grüneisen parameter is −d ln ν/d ln V, and a slope is that times the frequency over the bulk modulus, both at zero pressure and 0 K.", "In our tests, two codes' Grüneisen parameters differed by up to 0.15 for lines above 170 cm⁻¹, and mostly by up to 0.4 for those from 90 to 150, and none under 90 was compared. For a line near 90 cm⁻¹ that pressure softens fast, they were −5.9 and −4.4.", "Polar modes are taken at their transverse frequencies.", "The values leave out spin–orbit coupling.", "The remaining notes are on the crystal's structure and ground state.", "The gap in r²SCAN is typically 20 to 30% too narrow, by our tests."], "values": {"highest_mode_slope_cm-1_per_GPa": 6.5, "highest_mode_gruneisen_parameter": 1.13, "least_gruneisen_parameter_of_modes_from_50_cm-1": 0.69, "modes": [{"frequency_cm-1": 127, "symmetry": "T2g", "allowed_in": "Raman", "gruneisen_parameter": 1.9, "slope_cm-1_per_GPa": 1.9, "kinetic_energy_and_motion": "Ba 100%"}, {"frequency_cm-1": 149, "symmetry": "T1g", "allowed_in": "neither Raman nor infrared", "gruneisen_parameter": 2.3, "slope_cm-1_per_GPa": 2.7, "kinetic_energy_and_motion": "O 100%"}, {"frequency_cm-1": 152, "symmetry": "T1u", "allowed_in": "infrared", "gruneisen_parameter": 2.5, "slope_cm-1_per_GPa": 3.0, "kinetic_energy_and_motion": "Ba 47%, Te 29%, O 22%"}, {"frequency_cm-1": 276, "symmetry": "T1u", "allowed_in": "infrared", "gruneisen_parameter": 2.72, "slope_cm-1_per_GPa": 6.0, "kinetic_energy_and_motion": "Mg 84%, O 16%"}, {"frequency_cm-1": 289, "symmetry": "T2u", "allowed_in": "neither Raman nor infrared", "gruneisen_parameter": 1.04, "slope_cm-1_per_GPa": 2.4, "kinetic_energy_and_motion": "O 100%"}, {"frequency_cm-1": 376, "symmetry": "T1u", "allowed_in": "infrared", "gruneisen_parameter": 0.69, "slope_cm-1_per_GPa": 2.1, "kinetic_energy_and_motion": "O 54%, Te 36%"}, {"frequency_cm-1": 405, "symmetry": "T2g", "allowed_in": "Raman", "gruneisen_parameter": 0.75, "slope_cm-1_per_GPa": 2.4, "kinetic_energy_and_motion": "O 100%"}, {"frequency_cm-1": 530, "symmetry": "Eg", "allowed_in": "Raman", "gruneisen_parameter": 1.66, "slope_cm-1_per_GPa": 7.0, "kinetic_energy_and_motion": "O 100%; stretches Te–O"}, {"frequency_cm-1": 620, "symmetry": "T1u", "allowed_in": "infrared", "gruneisen_parameter": 1.42, "slope_cm-1_per_GPa": 7.0, "kinetic_energy_and_motion": "O 90%; stretches Te–O"}, {"frequency_cm-1": 717, "symmetry": "A1g", "allowed_in": "Raman", "gruneisen_parameter": 1.13, "slope_cm-1_per_GPa": 6.5, "kinetic_energy_and_motion": "O 100%; stretches Te–O"}], "bulk_modulus_GPa": 126}, "structure": {"cell": {"a": 8.138}, "sites": [["Ba", "8c", 0.25, 0.25, 0.25], ["Mg", "4a", 0, 0, 0], ["Te", "4b", 0.5, 0.5, 0.5], ["O", "24e", 0.2617, 0, 0]], "relaxed_in": "r²SCAN", "starting_structure": "a calculated one from the Materials Cloud three-dimensional crystals database, as copied in the data set Massive Atomic Diversity"}, "ground_state": {"method": "r²SCAN", "program": "dft", "energy_above_hull_meV_per_atom": 0, "magnetic_order": "none"}, "notes_on_the_results": {"notes": ["A separate calculation of its harmonic spectrum, by frozen waves, found no imaginary mode at its own wavevectors."]}, "run_times": {"this_property": ["r²SCAN relaxation in a fixed cell, 3 runs (10 atoms, 7×7×7 k-mesh): from 9 s (1 step) to 14 s (3 steps) on 4 vCPUs (AMD EPYC), summing to 37 s.", "r²SCAN DFPT Γ-point phonons with their ground state, 3 runs (10 atoms, 5×5×5 k-mesh): 14 to 17 s each on 16 vCPUs (AMD EPYC), summing to 46 s.", "Together these used 15 vCPU-minutes."]}}